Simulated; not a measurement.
{"formula": "AmMgH4", "space_group": "Cmc2_1", "property": "electric field gradients and quadrupole couplings", "method": {"name": "r²SCAN", "program": "dft", "known_error": "In our tests on 74 crystals, none a known magnet or with a U, 83 quadrupole couplings lay typically 10% from the measured ones, but small ones can be far off, and in four salts with nearly degenerate d orbitals Fe's Mössbauer splittings were mostly 1.6 to 3 times too large."}, "notes": ["The gradients are for atoms at rest. Vzz is the tensor's principal value of largest size. A coupling is the size of eQVzz/h, for the isotope's tabulated quadrupole moment Q (Stone, IAEA, INDC(NDS)-0833, 2021). A site's number counts its element's sites in the structure's order.", "Spin–orbit coupling is left out, which can move the gradients at and beside Am. In our tests it moved some heavy elements' by next to nothing, and Bi's in Bi₂Se₃ by over half.", "The gradients are those of the magnetic state, whose order, uneven filling of the orbitals or slight distortion can give a site a gradient or an asymmetry that the structure's symmetry forbids. Where it makes a site's atoms differ, the largest is given. An NQR line leaves out the hyperfine field of that order, which would split it.", "Our tests had no ²H.", "The remaining notes are on the crystal's structure and ground state.", "Nearly all the compounds of Am from which the hull is built are copies of like elements' compounds, so a missing competing phase is likelier than usual.", "A partly filled 5f shell has several states in r²SCAN, and a calculation can end in one that is up to 0.1 eV per atom above the lowest, with another gap and another ranking of the magnetic orders. In our tests, r²SCAN's volumes for metals with moments on americium ran from 4 to 15% too large. In our tests against measurement, r²SCAN bound trivalent americium too weakly, by about 0.8 eV for each Am atom, and tetravalent by 0.4. So it can make americium divalent where it really isn't.", "The ground state's moments on americium are the spins alone, without the orbital moments that spin–orbit coupling brings. In trivalent americium, the usual kind, the orbital moment cancels the spin, so americium may really have no moment.", "DFT can miss strong correlation in the 5f bands of americium, so the real states at the Fermi level may be quite different.", "r²SCAN can give a metal moments that are too large, or that the real one lacks, and can choose the wrong order."], "values": {"sites": {"Am": {"Vzz_1e21_V_per_m2": null}, "Mg": {"Vzz_1e21_V_per_m2": -1.09, "asymmetry": 0.49, "Vzz_axis": "towards a neighbouring H", "isotope": "25Mg", "quadrupole_coupling_size_MHz": 5.25, "highest_NQR_line_MHz": 1.51}, "H1": {"Vzz_1e21_V_per_m2": 0.5, "asymmetry": 0.4, "isotope": "2H", "quadrupole_coupling_size_MHz": 0.034, "highest_NQR_line_MHz": 0.029}, "H2": {"Vzz_1e21_V_per_m2": -0.16, "asymmetry": 0.75, "isotope": "2H", "quadrupole_coupling_size_MHz": 0.011, "highest_NQR_line_MHz": 0.011}, "H3": {"Vzz_1e21_V_per_m2": 0.3, "asymmetry": 0.34, "isotope": "2H", "quadrupole_coupling_size_MHz": 0.021, "highest_NQR_line_MHz": 0.017}, "H4": {"Vzz_1e21_V_per_m2": 0.34, "asymmetry": 0.32, "isotope": "2H", "quadrupole_coupling_size_MHz": 0.024, "highest_NQR_line_MHz": 0.02}}}, "structure": {"cell": {"a": 3.78, "b": 12.804, "c": 5.604}, "sites": [["Am", "4a", 0, 0.1518, 0], ["Mg", "4a", 0, 0.4184, 0.0538], ["H", "4a", 0, 0.0549, 0.6211], ["H", "4a", 0, 0.2965, 0.2528], ["H", "4a", 0, 0.3314, 0.7782], ["H", "4a", 0, 0.4501, 0.4143]], "relaxed_in": "r²SCAN", "starting_structure": "a guess, made by putting other elements into another crystal's structure, with its cell estimated from like compounds, by learned potentials and a fit to DFT's volumes"}, "ground_state": {"method": "r²SCAN", "program": "dft", "energy_above_hull_meV_per_atom": 4, "magnetic_order": "ferromagnetic"}, "notes_on_the_results": {"notes": ["In 10²¹ V/m², Vzz comes out as +26.1 (asymmetry 0.37) at Am. That isn't given as a value, since the f shell may be partly filled, and this calculation can't be relied on for which of its orbitals are filled.", "At H1, H2, H3 and H4, a coarser mesh of k-points may change the gradient by up to a quarter, or by 0.04 × 10²¹ V/m² where it is small.", "The remaining notes are on the crystal's structure and ground state.", "Spin–orbit coupling takes the ground state's density of states at the Fermi level from 0.07 to 0.15 per eV per atom."]}, "run_times": {"this_property": ["r²SCAN single point with electric field gradients, 2 runs (12 atoms, spin-polarised): 45 s (756 k-points) and 57 s (1,440 k-points) on 16 vCPUs (Intel Xeon)."]}}